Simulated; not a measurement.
{"material": "amorphous Si₅₃Ba₃₈Y₉ oxide", "family": "silicate glasses and oxynitrides", "design": {"base": "Si", "second": "Y", "second_percent": 9, "third": "Ba", "third_percent": 38, "fourth": null, "fourth_percent": 0, "nitrogen": 0}, "nominal_atomic_percent": {"Ba": 14.76, "O": 61.17, "Si": 20.58, "Y": 3.5}, "method": "The learned potential PET-MAD-S 1.6 cooled 6 melts of about 102 atoms (starting temperature 3600 to 4400 K) at 79 to 96 K/ps, with its pressure corrected to DFT's, to 45% of their starting temperature, and then to 300 K in a few ps. r²SCAN+rVV10 then relaxed each glass's atoms and volume at 0 K. Springs kept the hot anions from pairing. So fast a quench leaves more disorder than a real glass has, and the composition may really crystallise or unmix. VASP then calculated the cells in r²SCAN+rVV10 at one k-point, without spin. A cell counts as relaxed if no force is over 0.15 eV/Å. A learned potential proposes how the ions follow a strain or a field, and directions in which it slides are pinned. That can leave one cell's modulus a fifth too high. The moduli are Voigt's averages, an upper bound. Neighbours are counted within 1.32 times the cation's usual distance to its three nearest anions, and their means are over the cations. The mean bond length averages each kind of bond's median. The formation energy is from the elements' crystals and molecules, whose runs had their own cutoff and k-meshes, with no correction. The electrons' responses are plain r²SCAN's. The spectrum is of independent electrons on a finer mesh, with the empty bands raised by HSE06's shift. Tauc's line is fitted where α is 30,000 to 200,000 per cm, and no gap is given where it ends well below the cells' lowest transitions. The index is at 633 nm, from ε∞ in a finite field, with that spectrum's dispersion.", "check_against_measurements": {"summary": "Against measurements on dense films and bulk glasses of oxides and oxynitrides, this method's mean error, and its root-mean-square error in a change, were: density 1% low and 5% (45 cases); Young's modulus 18% low and 21% (29 cases); index 1% high and 3% (34 cases); dielectric constant κ 3% low and 37% (76 cases); Tauc gap 13% low and 23% (31 cases, and 1 with no value). Over amorphous materials of all sorts, they were 1% high and 2% for 50 bond lengths, and 1% high and 13% for 53 coordination numbers. No formation energy or thermal conductivity was compared.", "properties": {"density": {"bar": "met", "least_change_taken_as_resolved": "12%"}, "Young's modulus": {"bar": "missed, with an error in a change of 21% (23% among films), against a bar of 11% and 64% for predicting no change", "least_change_taken_as_resolved": "26%"}, "refractive index": {"bar": "missed, with an error in a change of 4.1% among films, against a bar of 3.5% and 19% for predicting no change", "least_change_taken_as_resolved": "7%"}, "dielectric constant κ": {"bar": "missed, with an error in a change of 37% (45% among films), against a bar of 15% and 90% for predicting no change", "least_change_taken_as_resolved": "57%"}, "Tauc gap": {"bar": "missed, with an error in a change of 23%, against a bar of 9% and 39% for predicting no change", "least_change_taken_as_resolved": "26%"}, "mean bond length": {"bar": "missed, with an error in a change of 2.7% among films, against a bar of 2% and 22% for predicting no change", "least_change_taken_as_resolved": "4%"}, "mean coordination number": {"bar": "missed, with an error in a change of 13% (15% among films), against a bar of 10% and 69% for predicting no change", "least_change_taken_as_resolved": "17%"}}}, "density_g_per_cm3": {"mean": 4.064, "standard_error": 0.025, "cells": 6}, "youngs_modulus_gpa": {"mean": 57.812, "standard_error": 3.504, "cells": 5}, "refractive_index": {"mean": 1.675, "standard_error": 0.005, "cells": 4}, "static_dielectric_constant": {"mean": 10.503, "standard_error": 0.395, "cells": 4}, "tauc_gap_ev": {"mean": 6.15, "standard_error": 0.082, "cells": 4}, "mean_coordination": {"mean": 5.641, "standard_error": 0.082, "cells": 6}, "mean_bond_length_angstrom": {"mean": 2.312, "standard_error": 0.012, "cells": 6}, "formation_energy_ev_per_atom": {"mean": -3.243, "standard_error": 0.008, "cells": 6}, "reuss_lower_bound_on_youngs_modulus_gpa": 49.447, "neighbours": {"Ba": {"O": {"number": 7.778, "median_distance_angstrom": 2.804}}, "O": {"Ba": {"number": 1.877, "median_distance_angstrom": 2.804}, "Si": {"number": 1.343, "median_distance_angstrom": 1.633}, "Y": {"number": 0.365, "median_distance_angstrom": 2.281}}, "Si": {"O": {"number": 4.008, "median_distance_angstrom": 1.633}}, "Y": {"O": {"number": 6.182, "median_distance_angstrom": 2.281}}}, "spectrum": {"note": "Near and below the gap it includes the defect states that so fast a quench leaves.", "photon_energy_ev": [5.1, 5.6, 6.1, 6.6, 7.1, 7.6, 8.1, 8.6, 9.1], "epsilon_2": [0.0, 0.002, 0.022, 0.115, 0.374, 0.79, 1.302, 1.887, 2.408]}, "notes_on_the_results": {"remarks": ["Cell 4 gave no elastic constants. They came out unstable, which this method's noise can cause.", "HSE06's highest filled and lowest empty levels at Γ, which may be a defect's, lie 5.58, 5.46, 5.53, 5.47 eV apart in the cells. It puts the six levels on each side of the gap 1.09 eV further apart, on average, than r²SCAN does.", "Tauc's line is fitted to the cells' mean r²SCAN spectrum of independent electrons, raised by that much, where α is 30,000 to 200,000 cm⁻¹. α first reaches 10,000 cm⁻¹ at 6.35 eV and 100,000 cm⁻¹ at 7.35 eV.", "The cells' own indices are 1.687, 1.660, 1.678, 1.673, and those cells' mean density is 4.063 g/cm³."]}, "run_times": ["melt and quench on the learned potential PET-MAD-S 1.6 (with VASP's single points, to correct its pressure), 6 runs (98 to 103 atoms): 4,387 to 6,146 s each on 4 vCPUs (AMD EPYC, Intel Xeon).", "r²SCAN+rVV10 relaxation in VASP, 6 runs (98 to 103 atoms): 781 to 2,326 s each on 16 vCPUs (AMD EPYC, Intel Xeon).", "r²SCAN response to a field in VASP, 4 runs (98 to 103 atoms): 1,002 to 2,600 s each on 16 vCPUs (AMD EPYC, Intel Xeon).", "r²SCAN+rVV10 force constants in VASP, 4 runs (98 to 103 atoms): 549 to 918 s each on 16 vCPUs (AMD EPYC).", "r²SCAN+rVV10 elastic constants in VASP, 5 runs (98 to 103 atoms): 1,141 to 1,576 s each on 16 vCPUs (AMD EPYC).", "HSE06 levels in VASP, 4 runs (98 to 103 atoms): 192 to 319 s each on 16 vCPUs (AMD EPYC, Intel Xeon).", "r²SCAN optical spectrum in VASP, 4 runs (98 to 103 atoms): 652 to 1,173 s each on 16 vCPUs (AMD EPYC).", "r²SCAN+rVV10 elastic constants in VASP, with no result: 1,706 s on 16 vCPUs (AMD EPYC)."]}